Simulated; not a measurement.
{"formula": "Na6Au7Cd16", "space_group": "Fm-3m", "property": "Bader charges", "method": {"name": "r²SCAN, with Bader's analysis of the density", "program": "our DFT code", "known_error": "In our tests on over 100 crystals, our DFT code's and VASP's mean charges of an element differed by 0.01 e in the median, and by about 0.3 e at most, in perchlorates, where our DFT code's match a calculation with all the electrons."}, "notes": ["Sites are numbered by element in the order of the structure's list, and are given only where an element's atoms differ by 0.05 e or more.", "A Bader charge is not an oxidation state: in a salt it's usually smaller, and in an alloy it also counts how the atoms share the space.", "Our own script averages the atoms' charges, and gives any maximum of the density on a bond between two like atoms of a non-metal or metalloid to those atoms.", "Electrons between the atoms, as in an electride, count as an atom's unless the density has a maximum there.", "The values leave out spin–orbit coupling."], "values": {"mean_charges_e": {"Na": 0.8, "Au": -0.98, "Cd": 0.13}, "charges_of_unlike_sites_e": {"Au1": -0.93, "Au2": -0.99, "Cd1": 0.22, "Cd2": 0.04}, "mean_basin_volumes_Å3": {"Na": 10.6, "Au": 27.2, "Cd": 23.8}}, "structure": {"cell": {"a": 13.64}, "sites": [["Na", "24e", 0.2891, 0, 0], ["Au", "4a", 0, 0, 0], ["Au", "24d", 0, 0.25, 0.25], ["Cd", "32f", 0.1191, 0.1191, 0.1191], ["Cd", "32f", 0.3364, 0.3364, 0.3364]], "relaxed_in": "r²SCAN", "starting_structure": "a measured one from the Crystallography Open Database"}, "ground_state": {"method": "r²SCAN", "program": "our DFT code", "energy_above_hull_meV_per_atom": 0, "magnetic_order": "none"}, "run_times": {"this_property": ["Our DFT code, r²SCAN single point with Bader charges (29 atoms, 5×5×5 k-mesh): 31 s on 16 vCPUs (Intel Xeon)."]}}